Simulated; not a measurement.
{"formula": "YSc2N3", "space_group": "P-3m1", "property": "Bader charges", "method": {"name": "r²SCAN, with Bader's analysis of the density", "program": "our DFT code", "known_error": "In our tests on over 100 crystals, our DFT code's and VASP's mean charges of an element differed by 0.01 e in the median, and by about 0.3 e at most, in perchlorates, where our DFT code's match a calculation with all the electrons."}, "notes": ["A Bader charge is not an oxidation state: in a salt it's usually smaller, and in an alloy it also counts how the atoms share the space.", "Our own script averages the atoms' charges, and gives any maximum of the density on a bond between two like atoms of a non-metal or metalloid to those atoms."], "caution": "The crystal's structure or ground state is in some doubt; see the notes after the results.", "values": {"mean_charges_e": {"Y": 1.93, "Sc": 1.89, "N": -1.91}, "mean_basin_volumes_Å3": {"Y": 12.3, "Sc": 9.0, "N": 14.8}}, "structure": {"cell": {"a": 3.278, "c": 8.029}, "sites": [["Y", "1a", 0, 0, 0], ["Sc", "2d", "1/3", "2/3", 0.3404], ["N", "1b", 0, 0, 0.5], ["N", "2d", "1/3", "2/3", 0.8198]], "relaxed_in": "r²SCAN", "starting_structure": "a calculated one from the Open Quantum Materials Database"}, "ground_state": {"method": "r²SCAN", "program": "our DFT code", "energy_above_hull_meV_per_atom": 54, "magnetic_order": "none"}, "notes_on_the_results": {"notes": ["The remaining notes are on the crystal's structure and ground state.", "In r²SCAN, a gap as narrow as this crystal's is often half the real one, or less."]}, "run_times": {"this_property": ["Our DFT code, r²SCAN single point with Bader charges (6 atoms, 605 k-points): 5 s on 4 vCPUs (AMD EPYC)."]}}